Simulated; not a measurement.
{"formula": "C7H5FO2", "space_group": "P2_1/c", "property": "refractive index and optical absorption", "method": {"name": "r²SCAN+rVV10 by independent particles, moved to HSE06's gap, without excitons, local fields, phonons or spin–orbit coupling", "program": "dft", "known_error": "In our tests on three crystals of molecules or rare-gas atoms the refractive index was 6 to 9% too high, partly because their relaxed cells are denser than the measured ones."}, "notes": ["Local fields, which are strong in a molecule or a molecular ion, would lower the index most along its bonds, and can halve the birefringence, though they hardly changed a carbonate's.", "The onsets rest on HSE06's gap, which is too narrow in such crystals, and leave out excitons, which lower a real edge and so take back much of that error, or reverse it. In our two tests, that gap lay 0.3 and 0.4 eV above the measured edge of absorption.", "Coordinates of k are in the reciprocal axes of the conventional cell.", "The remaining notes are on the crystal's structure and ground state.", "In a crystal of molecules, the gap in r²SCAN+rVV10 was typically 35 to 45% narrower than by G₀W₀ in our tests."], "structure": {"cell": {"a": 6.337, "b": 3.62, "c": 25.312, "beta": 103.29}, "sites": [["C", "4e", 0.0467, 0.4024, 0.3657], ["C", "4e", 0.057, 0.6776, 0.6877], ["C", "4e", 0.0584, 0.6679, 0.5932], ["C", "4e", 0.2646, 0.6736, 0.2], ["C", "4e", 0.2673, 0.6797, 0.104], ["C", "4e", 0.3662, 0.604, 0.1582], ["C", "4e", 0.3721, 0.5982, 0.0591], ["H", "4e", 0.0201, 0.108, 0.9486], ["H", "4e", 0.0246, 0.1242, 0.7798], ["H", "4e", 0.2074, 0.5218, 0.3751], ["H", "4e", 0.3485, 0.6098, 0.2413], ["H", "4e", 0.3469, 0.6588, 0.9827], ["O", "4e", 0.267, 0.7277, 0.0118], ["O", "4e", 0.4579, 0.5795, 0.9349], ["F", "4e", 0.4326, -0.0391, 0.3283]], "relaxed_in": "r²SCAN+rVV10", "starting_structure": "a measured one from the Crystallography Open Database"}, "values": {"refractive_index_at_long_wavelengths": 1.77, "electronic_permittivity": 3.12, "refractive_index_at_589_nm": 1.82, "refractive_index_at_589_nm_by_polarisation": {"along b": 1.59, "at 36° from a": 1.85, "at 22° from c": 1.99}, "birefringence_at_long_wavelengths": 0.346, "birefringence_at_589_nm": 0.394, "abbe_number": 20, "onset_of_direct_absorption_at_1_per_μm_eV": 4.48, "onset_above_band_gap_eV": 0.14, "onset_of_direct_absorption_at_10_per_μm_eV": 4.59, "direct_absorption_at_589_nm_per_μm": 0, "efficiency_of_an_ideal_solar_cell_0.5_μm_thick_by_direct_absorption_percent": 0.0}, "ground_state": {"method": "r²SCAN+rVV10", "program": "dft", "energy_above_hull_meV_per_atom": 234, "magnetic_order": "none"}, "notes_on_the_results": {"notes": ["Every transition is moved up by 0.76 eV, which makes the least direct gap 4.48 eV, as in HSE06. The band gap in HSE06 is 4.34 eV, and without phonons nothing is absorbed between the two.", "The transition across r²SCAN+rVV10's least direct gap, at the zone-boundary point k = (0.5, 0, 0), is allowed: its Kane energy 2|p|²/m is 1.30 eV, as a mean over polarisations. That is summed over the 4 transitions within about 0.03 eV of the lowest. Another strong transition lies only 0.10 eV higher, and isn't counted.", "Some polarisation reaches 1 per μm at 4.48 eV, and at 4.58 eV all of them do, a spread of 0.10 eV. The first polarisation lies at 8° from a and the last nearly perpendicular to the ab plane, 78° apart.", "Up to 11 eV, the mean ε₂, smoothed by 0.1 eV, has peaks of 5.1 at 4.8 eV, 4.0 at 6.5 eV, 1.5 at 7.4 eV and 1.3 at 9.3 eV.", "The remaining notes are on the crystal's structure and ground state.", "Its volume ends 8% smaller than in the measured structure from which it began. The calculation leaves out thermal and zero-point expansion."]}, "run_times": {"this_property": ["HSE06 single point with band energies (60 atoms, 15 k-points, bands at 10 k-points): 49 s on 16 vCPUs (Intel Xeon).", "r²SCAN+rVV10 single point with independent-particle optics (60 atoms, 32 k-points, 16-point k-mesh for the optics, 244 bands, k·p interpolation between the k-points): 60 s on 16 vCPUs (Intel Xeon).", "r²SCAN+rVV10 single point with independent-particle optics (60 atoms, 32 k-points, 1 k-point for the optics, 89 empty bands): 13 s on 16 vCPUs (AMD EPYC).", "Together these used 33 vCPU-minutes."]}}